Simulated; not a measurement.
{"formula": "Cs3CaIn2Br9", "space_group": "P-3m1", "property": "plasma frequency and Fermi velocity", "method": {"name": "r²SCAN+rVV10", "program": "The DFT code and BoltzTraP2 26.3.1", "known_error": "In our tests on 28 metals, its plasma frequencies missed the measured ones by 13% in the median and were mostly too high, most of all in the magnets Fe and FeSn, at 1.7 and 2.6 times the measured."}, "caution": "Some of these results are doubtful; see the notes after them.", "values": {"plasma_frequency_eV": null, "rms_fermi_velocity_1e5_m_per_s": null, "resistivity_times_mean_free_path_1e-16_ohm_m2": null}, "structure": {"cell": {"a": 7.999, "c": 9.778}, "sites": [["Cs", "1a", 0, 0, 0], ["Cs", "2d", "1/3", "2/3", 0.3359], ["Ca", "1b", 0, 0, 0.5], ["In", "2d", "1/3", "2/3", 0.8402], ["Br", "3e", 0.5, 0, 0], ["Br", "6i", 0.1684, 0.8316, 0.6655]], "relaxed_in": "r²SCAN+rVV10", "starting_structure": "a calculated one from the Alexandria database"}, "ground_state": {"method": "r²SCAN+rVV10", "program": "dft", "energy_above_hull_meV_per_atom": 45, "magnetic_order": "none"}, "notes_on_the_results": {"notes": ["The sums over the Fermi surface are at 300 K, without spin–orbit coupling. The plasma frequency is Drude's, unscreened. All electrons are taken to have one mean free path λ, which isn't calculated. Correlations that make electrons heavier are left out. The figures below failed a check, so they are only a guide, and aren't given as values.", "The plasma frequency is 0.54 eV in the ab plane and 0.07 along c, with a root mean square of 0.44. The root-mean-square velocity is 4.41 × 10⁵ m/s. On their own k-mesh, these sums have 0.014 states per eV and atom at the Fermi level.", "The resistivity times λ is 753 × 10⁻¹⁶ Ω m² in the ab plane and 40000 along c, with a harmonic mean of 1100. A product of over 999 isn't given as a value, since it is only rough, and the k-mesh's noise can make it far too low.", "With under 0.02 states per eV and atom at the Fermi level the sums are unsure, since the k-meshes may miss or misjudge such small pockets of carriers.", "These figures aren't quite converged: between the two densest k-meshes that were used, the lowest, the middle and the highest plasma frequency differ by 0.00, 0.02 and 0.02 eV, and their root mean square by 3%.", "A plasma frequency under 0.2 eV may be mostly the k-mesh's noise.", "A check of the slopes at some points suggests that the interpolation makes the plasma frequency about 6% too high.", "The remaining notes are on the crystal's structure and ground state.", "The ground state's bands, in r²SCAN+rVV10, touch or overlap only slightly, and that functional can close a real gap."]}, "run_times": {"this_property": ["r²SCAN+rVV10 single point with band energies, 30 runs (15 atoms, 4×4×4 k-mesh): from 5 s (bands at 24 k-points) to 3.1 min (bands at 1,328 k-points) on 16 vCPUs, summing to 35 min.", "BoltzTraP2, band interpolation and Boltzmann transport, 6 runs (15 atoms, 2 bands): from 2 s (24 irreducible k-points) to 27 s (2,206 irreducible k-points) on 4 vCPUs (Intel Xeon), summing to 41 s.", "BoltzTraP2, band interpolation and Boltzmann transport, 2 runs (15 atoms, 2 bands): 2.5 min (6,569 irreducible k-points) and 14 min (14,606 irreducible k-points) on 32 vCPUs.", "Together these used 18 vCPU-hours."]}}